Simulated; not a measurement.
{"formula": "Nb2Rh3Pd3", "space_group": "Pmmm", "property": "relaxed structure and formation energy", "method": {"name": "r²SCAN", "program": "dft", "known_error": "On alloys and other crystals with few anions or none in our tests, it missed measured formation enthalpies by 0.05 eV per atom and volumes by 1.5% on average. Its competing phases and elements may have used any of our builds. Put on one zero, their energies agreed within 0.13 meV per atom in nine of ten, but about one magnetic run in fifty ended in another state."}, "notes": ["A learned potential took the relaxation's first steps, and DFT finished it. No distortion of lower symmetry was looked for, except any that an order of spins or orbitals brings, so the crystal may be unstable against one.", "The hull is built from a list of measured and predicted phases of these elements, in the same method. Most of those were relaxed by a learned potential and then loosely by DFT, which in a few left the potential's cell as it was.", "In our tests the cohesive energies of 22 transition metals missed by 0.4 eV per atom on average, and a compound carries its elements' errors in proportion.", "The states at the Fermi level are averaged over about 0.1 eV.", "A label such as Rh1 counts that element's sites, in the structure's order.", "The formation energy is relative to bcc Nb, fcc Rh and fcc Pd (ferromagnetic in r²SCAN, unlike the real metal; the moments lower that metal by about 10 meV per Pd atom).", "Our list of phases has no other structure of this formula, so none was compared."], "structure": {"cell": {"a": 3.912, "b": 3.971, "c": 7.65}, "sites": [["Nb", "2q", 0, 0, 0.2441], ["Rh", "1b", 0.5, 0, 0], ["Rh", "1d", 0.5, 0, 0.5], ["Rh", "1e", 0, 0.5, 0], ["Pd", "1g", 0, 0.5, 0.5], ["Pd", "2t", 0.5, 0.5, 0.2488]], "relaxed_in": "r²SCAN", "before_relaxation": {"source": "a calculated one from the Alexandria database", "space_group": "Pmmm", "cell": {"a": 3.944, "b": 4.012, "c": 7.721}, "sites": [["Nb", "2q", 0, 0, 0.2446], ["Rh", "1b", 0.5, 0, 0], ["Rh", "1d", 0.5, 0, 0.5], ["Rh", "1e", 0, 0.5, 0], ["Pd", "1g", 0, 0.5, 0.5], ["Pd", "2t", 0.5, 0.5, 0.2489]]}}, "values": {"formation_energy_eV_per_atom": -0.473, "energy_above_hull_meV_per_atom": 39, "cohesive_energy_eV_per_atom": 5.66, "band_gap_eV": 0.0, "states_at_fermi_level_per_eV_per_atom": 0.47, "unenhanced_sommerfeld_coefficient_mJ_per_K2_per_mol_of_atoms": 1.1, "density_g_per_cm3": 11.37, "volume_Å3_per_atom": 14.85, "magnetic_order": "none", "dimensions_of_bonding": 3, "is_polar": false, "nearest_neighbours_Å": {"Nb–Rh": 2.7, "Rh–Pd": 2.73, "Pd–Pd": 2.74}, "neighbours": {"Nb": "6 Rh (2 at 2.70, 2 at 2.73 and 2 at 2.77 Å) and 6 Pd at 2.79 Å [cuboctahedron]", "Rh1": "4 Nb at 2.70 Å, 4 Pd at 2.75 Å and 4 Rh at 2.79 Å [cuboctahedron]", "Rh2": "8 Pd (4 at 2.76 and 4 at 2.79 Å) and 4 Nb at 2.77 Å [cuboctahedron]", "Rh3": "4 Nb at 2.73 Å, 4 Pd at 2.73 Å and 4 Rh at 2.79 Å [cuboctahedron]", "Pd1": "4 Pd at 2.74 Å, 4 Rh at 2.79 Å and 4 Nb at 2.79 Å [cuboctahedron]", "Pd2": "6 Rh (2 at 2.73, 2 at 2.75 and 2 at 2.76 Å), 2 Pd at 2.74 Å and 4 Nb at 2.79 Å [cuboctahedron]"}, "shortest_distances_of_other_pairs_Å": {"Nb–Nb": 3.73}, "lowest_mixture_of_other_formulas": [{"formula": "NbRh3", "space_group": "P6_3/mmc", "share_of_atoms": 0.5, "formation_energy_eV_per_atom": -0.582, "structure_is_from": "the Materials Project"}, {"formula": "NbPd3", "space_group": "Pmmn", "share_of_atoms": 0.5, "formation_energy_eV_per_atom": -0.442, "structure_is_from": "the Materials Project"}], "energy_above_that_mixture_meV_per_atom": 39}, "notes_on_the_results": {"notes": ["No lower state came from starting with parallel spins."]}, "run_times": {"relaxation_and_ground_state": ["The learned potential PET-MAD, first guess at the structure, which DFT may not use (8 atoms): 15 s on 4 vCPUs (AMD EPYC).", "r²SCAN single point, 5 runs (8 atoms): from 8 s (280 k-points, light settings) to 21 s (800 k-points) on 4 vCPUs (AMD EPYC), summing to 72 s.", "r²SCAN relaxation, 2 runs (8 atoms, 4 steps): 8 s (320 k-points) and 12 s (800 k-points) on 16 vCPUs (AMD EPYC).", "r²SCAN single point with band energies (8 atoms, 392 k-points, bands at 330 k-points): 10 s on 16 vCPUs (AMD EPYC).", "Together these used 14 vCPU-minutes."]}}